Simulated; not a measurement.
{"formula": "Y2ZrIr4Ga3", "space_group": "P-4m2", "property": "relaxed structure and formation energy", "method": {"name": "r²SCAN", "program": "our DFT code", "known_error": "On alloys and other crystals with few anions or none in our tests, it missed measured formation enthalpies by 0.05 eV per atom and volumes by 1.5% on average. Its competing phases and elements may have used any of our builds. Put on one zero, their energies agreed within 0.13 meV per atom in nine of ten, but about one magnetic run in fifty ended in another state."}, "notes": ["A learned potential took the relaxation's first steps, and DFT finished it. No distortion of lower symmetry was looked for, except any that an order of spins or orbitals brings, so the crystal may be unstable against one.", "The values with spin–orbit coupling rest on a further run, with no atom moved. All the others leave it out. In our tests on six compounds, our DFT code and VASP differed by 0.01 eV per atom on average in the coupling's effect on the formation energy.", "The hull is built from a list of measured and predicted phases of these elements, in the same method. Most of those were relaxed by a learned potential and then loosely by DFT, which in a few left the potential's cell as it was.", "In our tests the cohesive energies of 22 transition metals missed by 0.4 eV per atom on average, and a compound carries its elements' errors in proportion.", "The states at the Fermi level are averaged over about 0.1 eV.", "A label such as Ir1 counts that element's sites, in the structure's order.", "Our list of phases has no other structure of this formula, so none was compared."], "values": {"formation_energy_eV_per_atom": -0.846, "energy_above_hull_meV_per_atom": 65, "cohesive_energy_eV_per_atom": 5.94, "band_gap_eV": 0.0, "states_at_fermi_level_per_eV_per_atom": 0.44, "unenhanced_sommerfeld_coefficient_mJ_per_K2_per_mol_of_atoms": 1.04, "density_g_per_cm3": 11.01, "volume_Å3_per_atom": 18.8, "magnetic_order": "none", "formation_energy_with_spin_orbit_eV_per_atom": -0.833, "band_gap_with_spin_orbit_eV": 0.0, "states_at_fermi_level_with_spin_orbit_per_eV_per_atom": 0.47, "dimensions_of_bonding": 3, "is_polar": false, "nearest_neighbours_Å": {"Ir–Ga": 2.47, "Zr–Ir": 2.64, "Y–Ga": 3.12}, "neighbours": {"Y": "7 Ga (4 at 3.12, 2 at 3.70 and 1 at 3.73 Å), 8 Ir (4 at 3.17 and 4 at 3.27 Å) and 2 Zr at 3.70 Å", "Zr": "4 Ir at 2.64 Å, 4 Ga at 2.94 Å and 4 Y at 3.70 Å", "Ir1 and Ir2": "4 Ga at 2.47 Å, 4 Ir at 2.94 Å and 4 Y at 3.17 Å [distorted cuboctahedron]", "Ir3": "3 Ga (1 at 2.48 and 2 at 2.64 Å), 2 Zr at 2.64 Å and 4 Y at 3.27 Å", "Ga1": "4 Ir at 2.64 Å, 4 Zr at 2.94 Å and 4 Y at 3.70 Å", "Ga2": "5 Ir (4 at 2.47 and 1 at 2.48 Å) and 4 Y at 3.12 Å"}, "shortest_distances_of_other_pairs_Å": {"Ga–Ga": 3.98}, "lowest_mixture_of_other_formulas": [{"formula": "YIrGa", "space_group": "Pnma", "share_of_atoms": 0.54, "formation_energy_eV_per_atom": -0.944, "structure_is_from": "the Materials Project"}, {"formula": "Zr2Ir5Ga", "space_group": "Pbam", "share_of_atoms": 0.24, "formation_energy_eV_per_atom": -0.852, "structure_is_by_analogy": true}, {"formula": "ZrIrGa", "space_group": "P-62m", "share_of_atoms": 0.12, "formation_energy_eV_per_atom": -0.932, "structure_is_by_analogy": true}, {"formula": "Y2Ir3Ga5", "space_group": "Ibam", "share_of_atoms": 0.1, "formation_energy_eV_per_atom": -0.843, "structure_is_from": "Alexandria"}], "energy_above_that_mixture_meV_per_atom": 65}, "structure": {"cell": {"a": 4.154, "c": 10.898}, "sites": [["Y", "2g", 0, 0.5, 0.2806], ["Zr", "1a", 0, 0, 0], ["Ir", "1c", 0.5, 0.5, 0.5], ["Ir", "1d", 0, 0, 0.5], ["Ir", "2g", 0, 0.5, 0.8509], ["Ga", "1b", 0.5, 0.5, 0], ["Ga", "2g", 0, 0.5, 0.6232]], "relaxed_in": "r²SCAN", "before_relaxation": {"source": "a calculated one from the Alexandria database", "space_group": "P-4m2", "cell": {"a": 4.158, "c": 11.088}, "sites": [["Y", "2g", 0, 0.5, 0.2778], ["Zr", "1a", 0, 0, 0], ["Ir", "1c", 0.5, 0.5, 0.5], ["Ir", "1d", 0, 0, 0.5], ["Ir", "2g", 0, 0.5, 0.8499], ["Ga", "1b", 0.5, 0.5, 0], ["Ga", "2g", 0, 0.5, 0.6249]]}}, "notes_on_the_results": {"notes": ["The formation energy is relative to hcp Y (ferromagnetic in r²SCAN, unlike the real metal; the moments lower that metal by about 40 meV per Y atom), ω-Zr (lower in r²SCAN than its usual form), fcc Ir and α-Ga.", "No lower state came from starting with parallel spins."]}, "run_times": {"relaxation_and_ground_state": ["The learned potential PET-MAD, first guess at the structure, which DFT may not use (10 atoms): 9 s on 4 vCPUs (AMD EPYC).", "Our DFT code, r²SCAN single point, 5 runs (10 atoms): from 15 s (196 k-points, light settings) to 42 s (196 k-points, spin-polarised, light settings) on 4 vCPUs (Intel Xeon), summing to 2.7 min.", "Our DFT code, r²SCAN relaxation (10 atoms, 196 k-points, 5 steps): 41 s on 4 vCPUs (Intel Xeon).", "Our DFT code, r²SCAN single point with band energies (10 atoms, 256 k-points, bands at 115 k-points): 7 s on 16 vCPUs (AMD EPYC).", "Our DFT code, r²SCAN single point with density of states (10 atoms, 147 k-points, 1,176-point k-mesh for the density of states): 50 s on 4 vCPUs (Intel Xeon).", "Our DFT code, r²SCAN+SOC single point with density of states (10 atoms, 147 k-points, 1,176-point k-mesh for the density of states): 67 s on 16 vCPUs (Intel Xeon).", "Together these used 37 vCPU-minutes."]}}